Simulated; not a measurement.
{"formula": "LiCuCl4", "space_group": "P2_1/c", "property": "spin–orbit splittings at the band edges", "method": {"name": "r²SCAN with spin–orbit coupling", "program": "dft", "known_error": "In our tests on 11 semiconductors with no atom heavier than tellurium, r²SCAN's split-off energies were typically 5% under the measured ones (in Carrier and Wei, arXiv:cond-mat/0403409), while its gaps are usually too narrow, and its spin splittings have had only one test against measurement (Sakano et al., arXiv:1205.3005)."}, "notes": ["The bands, and so the gap, were made self-consistent with spin–orbit coupling, with no atom moved.", "The crystal has an inversion, which with time reversal keeps every level twofold, so no band's spins are split.", "Coordinates of k are in the reciprocal axes of the conventional cell."], "caution": "The crystal's structure or ground state is in some doubt; see the notes after the results.", "values": {"r²SCAN_gap_without_the_coupling_eV": 0.74, "r²SCAN_gap_with_the_coupling_eV": 0.73, "valence_top_at": "near k = (0.33, 0, −0.5)", "conduction_bottom_at": "zone-boundary point k = (0.5, 0, 0)", "valence_spin_splitting_meV": 0, "valence_spin_splitting_coefficient_α_eV_Å": 0, "conduction_spin_splitting_meV": 0, "conduction_spin_splitting_coefficient_α_eV_Å": 0}, "structure": {"cell": {"a": 6.018, "b": 3.692, "c": 12.315, "beta": 117.05}, "sites": [["Li", "2a", 0, 0, 0], ["Cu", "2d", 0.5, 0, 0.5], ["Cl", "4e", 0.2114, 0.1442, 0.8693], ["Cl", "4e", 0.3083, 0.4991, 0.1131]], "relaxed_in": "r²SCAN+rVV10", "starting_structure": "a calculated one from the Alexandria database"}, "ground_state": {"method": "r²SCAN+rVV10", "program": "dft", "energy_above_hull_meV_per_atom": 43, "magnetic_order": "none"}, "notes_on_the_results": {"notes": ["Without the coupling, neither edge is a threefold level that lies clear of the other bands, so no split-off energy is given.", "The remaining notes are on the crystal's structure and ground state.", "At its size, the gap in r²SCAN+rVV10 is typically 20 to 40% too narrow, by our tests, and can be under half the real one."]}, "run_times": {"this_property": ["r²SCAN single point, 2 runs (12 atoms): 13 s (40 k-points) and 22 s (160 k-points) on 4 vCPUs (Intel Xeon).", "r²SCAN single point with band energies, 2 runs (12 atoms, 100 k-points): 5 s (bands at 170 k-points) and 8 s (bands at 55 k-points) on 16 vCPUs.", "r²SCAN+SOC single point with band energies (12 atoms, 72 k-points, with a search for the band edges over many further k-points): 20 s on 16 vCPUs (Intel Xeon).", "Together these used 11 vCPU-minutes."]}}